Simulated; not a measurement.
{"film": "amorphous In–W oxide (In:W = 14:1)", "defect": "an oxygen vacancy", "series": "Oxygen vacancies in amorphous In–W oxide (In:W = 14:1), from site to site", "method": "Plane-wave PAW DFT in our DFT code, at the one k-point (¼, ¼, ¼) and at the film's own fixed lattice. r²SCAN found the structures, with the middle of a smooth cutoff at 330 eV in the searches and then at 540 eV. HSE06, DD-PBE0 and HISS are single points at those structures, at 510 eV. DD-PBE0 has 1/ε∞ = 0.24 of exact exchange, by the film's calculated ε∞, and HISS is a double range-separated hybrid. An even number of electrons was relaxed without spin, and then tested for a lower magnetic state in r²SCAN, but in the hybrids' single points only at saddles with a narrow gap, and where W has about a fifth or more of r²SCAN's highest filled level. \"HSE06, relaxed\" is no single point, but has each structure converged again in HSE06. At each charge DFT relaxed starting structures about the site, and for a full shell that stayed there a learned potential proposed more. The lowest form at the site was taken, which needn't be the lowest in the cell. Where hops were searched, it then settled, step by step, into any lower minimum that it reaches with its electrons kept, either over less than 0.2 eV or, if that minimum is no hop away, by a way no higher than its lowest hop. Values are for the settled form unless they say otherwise. No search was made for single electrons on one or two W ions, which r²SCAN may not hold. A vacancy lies at that O site of the perfect film which is left over when all O are matched to those by the least movement, so it can move while trapped electrons stay on some of the same metals. An ionised one often settles at another site, and its main level then includes that move. Annealing, which wasn't done, would let an ionised one find lower sites and the glass close up further about it, and so raise its levels. Where no other start held two electrons, some moved metals or an O by 1 to 3 Å to make room for them, and how fast such a form arises is unknown. A formation energy has the Fermi level at the conduction edge, counts O from ½O₂ and H from ½H₂ at rest, and has Kumagai and Oba's correction for a charge's images. A level (q/q′) is the Fermi level at which those charges tie. Levels are counted from the same method's conduction edge in the perfect cell, with its atoms at rest, so a negative one is in the gap and a positive one in the band. That edge is at Γ, from a 2×2×2 mesh. Electrons that spread over more than a quarter of the atoms are the band's, and give no value. Atoms' shares and charges, lengths and harmonic wavenumbers are r²SCAN's. A free energy adds the ideal gas and three modes for each atom that comes or goes, and no other change in the film's vibrations or edges. To see whether the glass itself had relaxed, each full shell's form was undone, with any missing O put back in the best of up to 25 holes. A form one hop away wasn't, and may include such a gain. It's the end of one of the lowest few hops, and others may end lower. A metal counts as bonded to O and to H within 2.65 and 2.45 Å for In and 2.55 and 2.25 Å for W. A bond to O is broken or made if it passes that by 0.15 Å on both sides. Coordinates are in Å from the O, the vacant site, the H or the middle of two H.", "film's_making": "The film is modelled by 6 cubic and periodic cells of 156 atoms, with no surface and no hydrogen of their own. They're fully oxidised (In at +3, W at +6), so no cation dopes them, and they have no carriers. A learned potential cooled each from a melt, at 30 K/ps from 1,900 to 700 K, at no pressure. Its cations began mixed at random, and cells so small can't show whether they would separate. 1 more of this film's cells was dropped for beginning to crystallise. r²SCAN relaxed the cells to zero pressure, though a cube keeps a shear stress, mostly of 1 to 2 GPa, and aged them: it put a vacancy (neutral, and +2) or a proton at each O, or a hydride beside each metal atom, relaxed, undid that and relaxed again, and kept forms that were over 0.04 eV lower with no O–O or metal–metal bond. A wider search can still find lower ones. A sputtered or ALD film isn't made so, and its structure may differ.", "known_errors": "A random sample of defects was repeated, across some tens of amorphous oxides of In or Sn with various other cations. At the same structures, 34 r²SCAN levels differed in VASP by 0.03 eV, and 70 formation energies by 0.05 (root mean squares; 2 and 4% of the gap). From each method's conduction edge, 136 levels lay on average 0.53 eV higher in r²SCAN than in the RPA with G₀W₀'s edge, and 0.38 higher in HSE06 (20 and 14% of G₀W₀'s gap). DD-PBE0's and HISS's differed from the RPA's by 2 and 4% of it (root mean squares), though their gaps are 19 and 23% wider. None of those was a one-electron level, or that of a hydroxyl's own search. The following tests are of the same methods in amorphous In–Ga–Zn oxides, and not in this film. At 34 sites r²SCAN's search was repeated with twice the effort and another seed. Of their 60 forms, 49 kept their energy within 0.05 eV. Seven came out lower, by up to 0.4 eV (about 30% of r²SCAN's gap), and four higher, by up to 0.75. Forms in five compositions were relaxed again in cells eight times as large, in r²SCAN at the lower cutoff and with no new search. Some bare vacancies then gave their electrons to the band, and fell by 0.4 to 1.5 eV (30% of r²SCAN's gap or more), so the small cell can hold forms that a film wouldn't. They were all three neutral ones whose filled level lay within 0.3 eV of the conduction edge, three of 13 from there to 0.7, and seven of nine at +1 within 0.6, but none of 13 deeper forms. With electrons kept at the defect, 39 levels moved by 0.05 eV (root mean square; 4% of that gap), and 81 formation energies by 0.06, but 20 others, in which more than five atoms move over 0.5 Å, by 0.18 (15%). Where the ionised vacancy barely stays at its site, how far it settles depends on the search. ", "lab_check": "Nothing that this method gives for defects in this film has been checked against measurements. Against six measured amorphous oxides with Sn or Mg, HSE06's gaps were on average 31% too narrow, and HISS's and DD-PBE0's 12 and 15% off (root mean squares). What follows is of the same method in oxides of In, Ga and Zn alone. We found no measured thermodynamic level or formation energy of this defect in an amorphous film, so those and their trends with composition are unchecked. In crystalline ZnO, each method makes the vacancy deep, with no stable +1 charge, as is observed. Its filled level's depth there was 32% (1.0 eV) less than its absorption peak's energy in HSE06, which misses our bar of 0.8 eV, and 9 to 11% less in DD-PBE0 and HISS. With no bar set, 53 neutral vacancies' filled levels in amorphous InGaZnO₄ were compared with the mean optical depths of states in two sorts of transistor, which were put down to vacancies only by comparison with DFT. On average HSE06's were 17 and 31% too shallow, DD-PBE0's 36 and 13% too deep, and HISS's within 15%. HSE06's gap of amorphous InGaZnO₄ is 21% under measured ones, and DD-PBE0's and HISS's are 8 to 9% over.", "cell": {"atoms": "In56 W4 O96", "side_Å": 12.61, "film's_density_g/cm³": 7.04}, "site": "cell 5, site 85 (In4), an O that was chosen at random, apart from its cell's others, but its defect then led to a lower form of the cell, in which it needn't be a typical one", "that_O_in_the_perfect_film": {"its_metals_(and_how_many_O_each_has)": "In at 2.02 Å (5 O), In at 2.08 Å (6 O), In at 2.21 Å (6 O), In at 2.23 Å (6 O)", "Bader_charge_e": -1.28, "electron's_potential_energy_over_the_mean_at_O_eV": -0.12, "atoms_within_3.5_Å_xyz": "O 0.00 0.00 0.00; In -1.07 1.50 0.82; In -0.94 -1.61 -0.93; In 0.50 -1.23 1.77; In 1.99 0.27 -0.97; O 0.78 -0.98 -2.27; O 2.46 -0.82 0.85; O 0.16 0.59 2.66; O -2.80 0.71 -0.07; O 0.51 -2.84 0.38; O -1.79 -1.36 2.41; O -1.08 1.60 -2.72; O -0.86 3.22 -0.19"}, "cell's_gap_eV": {"r²SCAN": 1.43, "HSE06": 2.4, "DD-PBE0": 3.0, "HISS": 3.32, "HSE06, relaxed": 2.45}, "calculated_static_permittivity_in_the_correction": 18.3, "charges": [{"charge": "+2", "starting_structures": "29, of which 12 went to another place or bonding", "has_settled_at_another_O_site": {"its_metals_(and_how_many_O_each_has)": "In at 2.08 Å (6 O), In at 2.11 Å (5 O), In at 2.12 Å (6 O)", "Bader_charge_e": -1.29, "electron's_potential_energy_over_the_mean_at_O_eV": 0.58}, "from_the_chosen_site_Å": 2.89, "film's_change": {"furthest_move": "O by 2.73 Å", "move_over_0.5_Å": "2 O and 1 In", "bonds_broken": "3 In–O", "bonds_made": "5 In–O"}, "atoms_within_3.5_Å_xyz": "In -2.23 -0.02 0.66; In -0.30 0.36 -2.32; O 0.13 -1.66 -2.07; O 2.64 -0.59 0.18; O -0.78 2.64 0.61; O -1.87 -2.08 0.43; O -2.43 -0.02 -1.53; O 0.97 1.23 2.52; O -1.62 0.93 2.36; In 1.84 -2.29 -0.83; In 2.61 1.18 1.23; O 1.89 2.50 -0.12; O 1.67 0.90 -2.61; O -1.14 2.28 -2.13; O 1.02 -2.07 2.49", "formation_energy_eV": {"r²SCAN": 1.9, "HSE06": 1.98, "DD-PBE0": 2.54, "HISS": 3.05, "HSE06, relaxed": 1.99}, "of_which_the_images'_correction_in_r²SCAN_eV": 0.27, "a_lower_form_one_hop_away": {"hop": "the vacancy moves", "barrier_in_r²SCAN_eV": 0.91, "formation_energy_eV": {"r²SCAN": 1.66, "HSE06": 1.77, "DD-PBE0": 2.33, "HISS": 2.87, "HSE06, relaxed": 1.81}}, "formation_energy_at_the_chosen_site,_before_it_settles_eV": {"r²SCAN": 1.9, "HSE06": 1.98, "DD-PBE0": 2.54, "HISS": 3.05, "HSE06, relaxed": 1.99}}, {"charge": "+1", "starting_structures": "6, of which 2 gave electrons to the conduction band", "trapped_electrons": {"of_the_highest_filled_level": "In with 4 O has 15% (and gains 0.32 e), In with 5 O has 12% (and gains 0.24 e)", "closest_of_those_metals": "In–In at 3.37 Å, against 3.57 in the perfect film"}, "film's_change": {"furthest_move": "O by 0.28 Å"}, "trapped_electrons'_Kohn–Sham_level_eV": {"r²SCAN": -0.37, "HSE06": -0.77, "DD-PBE0": -1.35, "HISS": -1.25, "HSE06, relaxed": -0.88}, "formation_energy_eV": {"r²SCAN": 3.13, "HSE06": 3.13, "DD-PBE0": 3.41, "HISS": 4.02, "HSE06, relaxed": 3.16}, "of_which_the_images'_correction_in_r²SCAN_eV": 0.09}, {"charge": "0", "starting_structures": "36, of which 5 gave electrons to the conduction band", "trapped_electrons": {"of_the_highest_filled_level": "In with 3 O has 22% (and gains 0.80 e), In with 5 O has 7% (and gains 0.23 e)", "closest_of_those_metals": "In–In at 3.08 Å, against 3.57 in the perfect film"}, "film's_change": {"furthest_move": "O by 0.90 Å", "move_over_0.5_Å": "2 O", "bonds_broken": "1 In–O"}, "atoms_within_3.5_Å_xyz": "In -0.96 1.25 0.45; In -1.06 -1.53 -0.87; In 0.33 -1.18 1.78; In 2.07 0.38 -1.04; O 0.68 -0.88 -2.06; O 2.21 -0.69 0.77; O 0.40 -2.77 0.39; O -2.86 0.62 -0.18; O -1.08 1.55 -2.59; O 0.41 0.32 3.20; O -0.86 3.17 -0.22; O -1.83 -1.34 2.46", "trapped_electrons'_Kohn–Sham_level_eV": {"r²SCAN": -0.67, "HSE06": -1.21, "DD-PBE0": -1.8, "HISS": -1.75}, "formation_energy_eV": {"r²SCAN": 3.01, "HSE06": 2.86, "DD-PBE0": 2.85, "HISS": 3.43}}], "level_(+2/0)_from_the_conduction_edge_eV": {"r²SCAN": 0.55, "HSE06": 0.44, "DD-PBE0": 0.16, "HISS": 0.19}, "that_level_with_the_lower_forms_one_hop_away_eV": {"r²SCAN": 0.67, "HSE06": 0.55, "DD-PBE0": 0.26, "HISS": 0.28}, "stable_charge_at_the_conduction_edge,_before_any_hop": {"r²SCAN": "+2", "HSE06": "+2", "DD-PBE0": "+2", "HISS": "+2"}, "those_methods_agree_on_it": true, "levels_with_every_charge_at_the_chosen_site_eV": {"(+1/0)": {"r²SCAN": -0.12, "HSE06": -0.27, "DD-PBE0": -0.56, "HISS": -0.59}}, "notes": ["Adding this defect and undoing it lowered the cell by 0.80 eV in r²SCAN, so the search began again from the lower cell, in which the chosen O may have moved, and all values are counted from that.", "At charge +1, in r²SCAN, the highest filled level lies over the conduction edge or within 0.6 eV of it, so in a larger cell the band may take its electrons.", "At charge 0, relaxing in HSE06 led to another structure, with a move of 0.7 Å, so that has no value."], "note_on_the_runs": "A run of rough relaxations has up to four, with the time of all and the steps of the longest.", "run_times": ["rough r²SCAN relaxations of a search, in our DFT code, 116 runs (155 to 156 atoms): 49 to 3,367 s each on 4 vCPUs (AMD EPYC, Intel Xeon).", "relaxations with a learned potential, and not DFT, 6 runs (155 atoms): 6 to 10 s each on one shared H100.", "r²SCAN relaxation and single point, in our DFT code, 8 runs (155 to 156 atoms): 213 to 694 s each on 8 vCPUs (AMD EPYC, Intel Xeon).", "single points in HSE06, DD-PBE0, HISS, with the search for lower states, in our DFT code, 5 runs (155 to 156 atoms): 45 to 114 s each on one H100.", "HSE06 relaxation and single point, in our DFT code, 5 runs (155 to 156 atoms): 23 to 69 s each on one H100.", "the molecule O₂ in each method, in our DFT code (2 atoms): 331 s on 8 vCPUs (AMD EPYC 9755).", "r²SCAN force constants by finite differences, in our DFT code (156 atoms): 317 s on 8 vCPUs (Intel Xeon).", "single points in r²SCAN, HSE06, DD-PBE0, HISS, with the search for lower states, in our DFT code (156 atoms): 119 s on one H100.", "single points in HSE06, with the search for lower states, in our DFT code (156 atoms): 41 s on one H100."]}